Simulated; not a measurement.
{"formula": "CaCu2O3", "space_group": "Pmmn", "property": "surface energy and band edges", "of": {"face": "(1 0 0)", "termination": "CaCu2O3, with CaCu2O3 at 2.03 Å beneath it as cut"}, "method": {"name": "r²SCAN on a slab, with HSE06 for the band edges that are marked so", "program": "our DFT code", "known_error": "Magnets with a gap are untested, and on ten faces of other crystals ionisation energies were on average 0.8 eV too low in r²SCAN and 0.4 eV off in HSE06, and up to 1.7 and 1.1 too low."}, "notes": ["The slab was started in the crystal's magnetic order, and no other was tried at the face.", "The band edges are the crystal's own, and leave out the face's states in the gap.", "The moments are sizes, for each element's outermost atoms, however deep those lie. Each is within a sphere whose radius is about 0.4 of its atom's shortest bond, so a change in that bond at the face changes the value by that alone.", "The cut breaks 11.1 Cu–O (2.02 Å) and 5.5 Ca–O (2.23 Å) bonds per nm², for the two new faces together.", "The slab's atoms weren't shaken in DFT, so any distortion that orders the orbitals at the face may have been missed. In our tests with a U on six faces whose ions have a choice of orbitals, shaking lowered two surface energies, by 12 and 23%.", "The slab is bare and stoichiometric. A learned potential (PET-OMat) chose its cut and starting positions, from which r²SCAN relaxed it, with its middle held. A reconstruction may have been missed.", "The remaining notes are on the crystal's structure and ground state.", "r²SCAN can choose the wrong magnetic order, or give one to a crystal that really has none."], "caution": "Some of these results are doubtful; see the notes after them.", "values": {"surface_energy_J_per_m2": 0.88, "ionisation_energy_eV": 4.6, "electron_affinity_eV": 3.45, "ionisation_energy_hse06_eV": 5.0, "electron_affinity_hse06_eV": 1.71, "gap_at_face_eV": 0.79, "empty_surface_states_below_conduction_bottom_eV": 0.37, "tensile_surface_stress_averaged_over_directions_N_per_m": 1.4, "outer_atoms_move_out_from_slab_middle_A": {"O": {"least": -0.08, "greatest": 0.09}, "Ca": 0.07, "Cu": -0.09}, "moment_within_spheres_of_topmost_atoms_μB": {"Cu": 0.39}, "their_moment_within_spheres_in_the_crystal_μB": {"Cu": 0.51}}, "structure": {"origin_choice": 2, "cell": {"a": 4.046, "b": 10.243, "c": 3.524}, "sites": [["Ca", "2a", 0.25, 0.25, 0.1167], ["Cu", "4e", 0.25, 0.5846, 0.3767], ["O", "2b", 0.25, 0.75, 0.1516], ["O", "4e", 0.25, 0.0844, 0.5912]], "relaxed_in": "r²SCAN", "starting_structure": "a calculated one from the Materials Project", "slab": {"atoms": 120, "thickness_A": 20.2, "surface_cell": {"a": 7.05, "b": 10.24, "gamma": 90.0}}}, "ground_state": {"method": "r²SCAN", "program": "our DFT code", "energy_above_hull_meV_per_atom": 36, "magnetic_order": "antiferromagnetic"}, "notes_on_the_results": {"notes": ["HSE06 changes the step in potential across the face by 0.7 eV, far more than usual, so its band edges are less sure.", "The remaining notes are on the crystal's structure and ground state.", "An estimate puts this formula's other structure higher. It rests on a stored DFT result in VASP's r²SCAN, shifted by a fit to the scale of our DFT code's r²SCAN. Only the shift depends on a structure that a learned potential relaxed.", "Without a U, the gap in r²SCAN of a compound with moments on an open d shell can be several times too narrow."]}, "run_times": {"this_property": ["The learned potential PET-OMat, first guess at the structure, which DFT may not use (24 atoms): 10 s on 4 vCPUs (AMD EPYC).", "The learned potential PET-OMat, screening and relaxations of candidate slabs, 4 runs: from 58 s (at most 96 atoms, 1 face) to 4.1 min (at most 96 atoms, 10 faces) on 16 vCPUs (Intel Xeon), summing to 10 min.", "Our DFT code, r²SCAN relaxation in a fixed cell, 6 runs (spin-polarised, cell with vacuum): from 4.0 min (72 atoms, 4 k-points, 5 steps) to 1.7 h (120 atoms, 8 k-points, 9 steps) on 16 vCPUs (AMD EPYC), summing to 3.7 h.", "Our DFT code, r²SCAN single point, 12 runs (spin-polarised): from 20 s (24 atoms, 108 k-points) to 29 min (120 atoms, 12 k-points, cell with vacuum) on 16 vCPUs (AMD EPYC), summing to 78 min.", "Our DFT code, r²SCAN single point with band energies, 3 runs (120 atoms, 12 k-points, spin-polarised, cell with vacuum): from 13 min (bands at 14 k-points) to 42 min (bands at 17 k-points) on 16 vCPUs (AMD EPYC), summing to 83 min.", "Our DFT code, r²SCAN single point with band energies (24 atoms, 24 k-points, bands at 1 k-point, spin-polarised): 27 s on 4 vCPUs (AMD EPYC).", "Our DFT code, HSE06 single point with band energies (24 atoms, 24 k-points, bands at 4 k-points, spin-polarised): 8.1 min on 16 vCPUs (Intel Xeon).", "Our DFT code, HSE06 single point, 3 runs (72 atoms, spin-polarised, cell with vacuum): from 83 min (4 k-points) to 2.4 h (6 k-points) on 32 vCPUs (AMD EPYC), summing to 5.2 h.", "Together these used 271 vCPU-hours.", "These runs were for 3 cuts of its faces together."]}}